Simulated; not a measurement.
{"formula": "K2PoBr6", "space_group": "P2_1/c", "property": "orbital make-up of the electronic states", "method": {"name": "r²SCAN+rVV10, with Löwdin's projections of the states", "program": "our DFT code", "known_error": "In our tests on 61 crystals, our DFT code and VASP agreed within 0.05 eV on a centre and 1 point on a share nine times in ten, but another choice of orbitals often changes a share by 10 to 60% of itself, and typically moves a centre by 0.1 eV, or by 0.3 for an early metal's d and 0.7 for a metal's p."}, "notes": ["Our DFT code projects the states on free atoms' orbitals, made orthogonal by Löwdin's method, and our own script averages over energy, so counts and shares are approximate.", "A shell's centre is the mean energy of the middle 80% of its filled states, over all its element's atoms, and its marks are the means around their 10% and 90% points. Its count includes its share of the bonds, so a formally empty shell has one too.", "Energies are from the valence-band top, and states are counted down to −17 eV. A shell may have gaps between its marks, so its centre is a mean and needn't be a level. Weight in a distant band can pull a mark far out, and the centre too.", "The shares of the highest filled and the lowest empty state are means over any states that are degenerate with them. Those within 0.3 eV can differ, since a flatter band nearby can outweigh that state.", "The rest of the states lies in shells that aren't named, such as most elements' outer s, or in no orbital, as between the atoms. Most metals' empty p shells aren't projected on, so their neighbours' counts and shares take in part of that weight.", "These states are calculated without spin–orbit coupling, which would split Br 4p and Po 6p.", "The remaining notes are on the crystal's structure and ground state.", "Nearly all the compounds of Po from which the hull is built are copies of like elements' compounds, so a missing competing phase is likelier than usual.", "Without spin–orbit coupling, the gap in r²SCAN+rVV10 of a compound of Pb, Bi or Po can be far wider than the real one, as it is in PbTe and Bi₂Te₃.", "With spin–orbit coupling a gap in r²SCAN+rVV10 is usually too narrow, so it needn't be nearer the real one than the gap without."], "values": {"filled_shells": {"K 3p": {"electrons_per_atom": 6.0, "centre_eV": -11.96, "lower_mark_eV": -12.0, "upper_mark_eV": -11.9}, "Po 6p": {"electrons_per_atom": 2.7, "centre_eV": null, "lower_mark_eV": null, "upper_mark_eV": -3.6}, "Br 4p": {"electrons_per_atom": 5.5, "centre_eV": -1.2, "lower_mark_eV": -3.1, "upper_mark_eV": -0.4}}, "shares_within_0.3_eV_of_the_valence_band_top_percent": {"Br 4p": 91, "the rest": 8}, "shares_within_0.3_eV_of_the_conduction_band_bottom_percent": {"Po 6p": 53, "Br 4p": 39, "the rest": 8}, "shares_of_the_highest_filled_state_percent": {"Br 4p": 91, "the rest": 9}, "shares_of_the_lowest_empty_state_percent": {"Po 6p": 54, "Br 4p": 38, "the rest": 8}}, "structure": {"cell": {"a": 7.376, "b": 7.845, "c": 12.779, "beta": 124.43}, "sites": [["K", "4e", 0.2774, 0.0817, 0.7513], ["Po", "2a", 0, 0, 0], ["Br", "4e", 0.1683, 0.0111, 0.256], ["Br", "4e", 0.2316, 0.7008, 0.0395], ["Br", "4e", 0.3533, 0.1939, 0.0457]], "relaxed_in": "r²SCAN+rVV10", "starting_structure": "a guess, made by putting other elements into another crystal's structure, with its cell estimated from like compounds, by learned potentials and a fit to DFT's volumes"}, "ground_state": {"method": "r²SCAN+rVV10", "program": "our DFT code", "energy_above_hull_meV_per_atom": 0, "magnetic_order": "none"}, "notes_on_the_results": {"notes": ["Part of Po 6p lies far down, among the s bands, which pull its lower mark down to −11.5 eV, and can pull its centre too, which comes out at −4.31 eV, so neither is given as a value.", "The highest energy at which K 3p holds most of the states is −11.90 eV, and the next band begins 0.10 eV above that."]}, "run_times": {"this_property": ["Our DFT code, r²SCAN+rVV10 single point with density of states (18 atoms, 48 k-points, 336-point k-mesh for the density of states): 73 s on 16 vCPUs (Intel Xeon)."]}}